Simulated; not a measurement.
{"formula": "Rb2NaMnO4", "space_group": "P2_1/m", "property": "electronic permittivity and Born charges", "method": {"name": "HSE06 perturbation theory, with the ions held, on the structure from r²SCAN+U (U = 1.7 eV on Mn), in its magnetic order", "program": "dft", "known_error": "In our tests of HSE06 on 15 magnetic insulators, beside four in which it gave no value or didn't finish, the electronic permittivity was typically 6% from the measured one, and no crystal's mean error was much over 10%, except in two compounds of Eu, whose values were 20 and 51% too high."}, "notes": ["The indices and the reflectance, at normal incidence, hold well below the gap and above the vibrations, and the polarisability is by Clausius and Mossotti's relation. A single permittivity is a mean over directions, and the single index and the reflectance follow from the mean electronic permittivity. The principal indices are listed lowest first, and the birefringence is their spread.", "Tensors have x along a and y in the plane of a and b, and a Born tensor is that of the atom at its site's listed position, with a row for each direction of the field. An element's sites are numbered in the structure's order.", "The structure's stability wasn't tested in HSE06.", "The remaining notes are on the crystal's structure and ground state.", "In our tests on oxides, the gap in r²SCAN with a U missed measured ones by 0.5 eV on average, and was about as often too wide as too narrow.", "r²SCAN+U can choose the wrong magnetic order, or give one to a crystal that really has none."], "caution": "The crystal's structure or ground state is in some doubt; see the notes after the results.", "values": {"electronic_permittivity": 2.77, "refractive_index": 1.67, "principal_refractive_indices": [1.65, 1.668, 1.678], "birefringence": 0.028, "reflectance_below_the_gap": 0.062, "electronic_polarisability_Å3_per_formula_unit": 12.3, "electronic_permittivity_tensor": [[2.72, 0, 0], [0, 2.78, 0], [0, 0, 2.81]], "born_charges_e": [{"site": "Rb1", "mean": 1.3, "tensor": [[1.06, 0, -0.04], [0, 1.33, 0], [0.03, 0, 1.5]]}, {"site": "Rb2", "mean": 1.19, "tensor": [[1.25, 0, 0.03], [0, 1.25, 0], [0, 0, 1.06]]}, {"site": "Na", "mean": 1.2, "tensor": [[1.3, 0, 0.13], [0, 1.05, 0], [0.07, 0, 1.26]]}, {"site": "Mn", "mean": 2.95, "tensor": [[2.83, 0, -0.03], [0, 3.0, 0], [-0.02, 0, 3.01]]}, {"site": "O1", "mean": -1.63, "tensor": [[-1.06, 0, 0.04], [0, -1.05, 0], [0.04, 0, -2.77]]}, {"site": "O2", "mean": -1.65, "tensor": [[-2.49, 0, 0.52], [0, -1.12, 0], [0.47, 0, -1.34]]}, {"site": "O3", "mean": -1.68, "tensor": [[-1.44, 0.52, -0.32], [0.68, -2.23, 0.58], [-0.29, 0.42, -1.36]]}]}, "structure": {"cell": {"a": 5.903, "b": 5.963, "c": 7.869, "beta": 92.45}, "sites": [["Rb", "2e", 0.1298, 0.25, 0.1749], ["Rb", "2e", 0.6953, 0.25, 0.489], ["Na", "2e", 0.6205, 0.25, 0.9702], ["Mn", "2e", 0.2015, 0.25, 0.7446], ["O", "2e", 0.2002, 0.25, 0.5307], ["O", "2e", 0.9338, 0.25, 0.8145], ["O", "4f", 0.3423, 0.0218, 0.8242]], "relaxed_in": "r²SCAN+U (U = 1.7 eV on Mn)", "starting_structure": "a measured one from the Crystallography Open Database"}, "ground_state": {"method": "r²SCAN+U", "program": "dft", "energy_above_hull_meV_per_atom": 0, "magnetic_order": "ferromagnetic", "kind_of_order_is_decided_in_this_method": false}, "notes_on_the_results": {"notes": ["The remaining notes are on the crystal's structure and ground state.", "The magnetic order is undecided, since the lowest states are too close to rank with confidence.", "The gap depends on the order: in r²SCAN+U and on the same k-points, another state, with opposed spins and no net moment, has a gap that is 0.18 eV wider."]}, "run_times": {"this_property": ["HSE06 single point (16 atoms, 18 k-points, spin-polarised): 2.1 min on 16 vCPUs (Intel Xeon).", "HSE06 DFPT permittivity and Born charges with their ground state (16 atoms, 18 k-points, further k-points of its own for the field's response, spin-polarised): 3.8 min on 32 vCPUs (Intel Xeon).", "Together these used 2.6 vCPU-hours."]}}